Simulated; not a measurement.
{"formula": "TlReCl6", "space_group": "R-3", "property": "magnetic ground state among collinear orders", "method": {"name": "r²SCAN+rVV10", "program": "dft", "known_error": "On oxides and halides that come out as metals without a U in our tests, it told rightly whether a magnet has a net moment or is an antiferromagnet in 25 of 44, and gave moments to 32 of 38 that have no magnetic order. Its competing phases and elements may have used any of our builds. Put on one zero, their energies agreed within 0.13 meV per atom in nine of ten, but about one magnetic run in fifty ended in another state."}, "notes": ["The moments are spins alone, and a site's is that within a sphere whose radius is about 0.4 of its atom's shortest bond. That holds only a third to three quarters of a 4d or 5d ion's spin.", "The values with spin–orbit coupling rest on a further run, with no atom moved and the spins started along c. All the others leave it out.", "The polarisation is averaged over about 0.1 eV.", "Without a U, r²SCAN+rVV10 can turn an insulating oxide or halide with moments into a metal.", "The magnetic orders were compared without spin–orbit coupling, which is strong on Re, and can change which is lowest.", "r²SCAN+rVV10 can give a metal moments that are too large, or that the real one lacks, and can choose the wrong order."], "caution": "Some of these results are doubtful; see the notes after them.", "structure": {"cell": {"a": 9.135, "c": 8.219}, "sites": [["Tl", "3a", 0, 0, 0], ["Re", "3b", 0, 0, 0.5], ["Cl", "18f", 0.0529, 0.2267, 0.6649]], "relaxed_in": "r²SCAN+rVV10", "starting_structure": "a calculated one, made by putting other elements into a structure from the Materials Project or the Crystallography Open Database and relaxing it with the learned potential PET-OMat"}, "values": {"magnetic_order": "ferromagnetic", "kind_of_order_is_decided_in_this_method": true, "net_moment_μB_per_formula_unit": 2.0, "magnetisation_T": 0.12, "site_moments_μB": {"Re": 1.25}, "spin_polarisation_at_fermi_level_percent": 100, "whole_band_gap_of_the_insulating_spin_eV": 2.11, "with_spin_orbit": {"sizes_of_spin_moments_μB": {"Re": 1.2}, "net_spin_moment_μB_per_formula_unit": 1.94}, "without_it_on_the_same_k_points": {"sizes_of_spin_moments_μB": {"Re": 1.25}, "net_spin_moment_μB_per_formula_unit": 2.0}, "list_of_orders": [{"order": "parallel spins", "energy_meV_per_magnetic_atom": 0}, {"order": "spins opposed in 1/6 of the Re–Re pairs at 5.94 Å", "energy_meV_per_magnetic_atom": 20}, {"order": "spins opposed in 1/3 of the Re–Re pairs at 5.94 Å", "energy_meV_per_magnetic_atom": 42}, {"order": "spins opposed in 2/3 of the Re–Re pairs at 5.94 Å", "energy_meV_per_magnetic_atom": 56}, {"order": "spins opposed in all of the Re–Re pairs at 5.94 Å", "energy_meV_per_magnetic_atom": 119}]}, "ground_state": {"method": "r²SCAN+rVV10", "program": "dft", "energy_above_hull_meV_per_atom": 9}, "notes_on_the_results": {"notes": ["By their coarse meshes of k-points, the list's energies can be several meV off.", "The crystal's strongest bonds, judged by their lengths, formed chains before its relaxation, and now form a three-dimensional network.", "This is the lowest state found from 11 collinear starts. The list's distances and energies, per Re, are from rougher runs with fewer k-points, on the structure relaxed from parallel spins. With the two compared states relaxed and with the full k-points, the best other state of short period (spins opposed in 1/3 of the pairs at 5.94 Å) lies 30 meV per Re higher. An order that turns over less often, as with two layers up and two down, or unevenly, as with one spin in four, lies closer to parallel spins, at +17.6 meV per Re with the full k-points, but isn't counted as the best other state. The list leaves out the state without moments, which lies at +559.", "The Re ions lie on a symmetry axis and, by a rough count from the net moment, may have their d level partly filled. Uniform strains that split it led to no clearly lower state, but no run started from a Jahn–Teller distortion that alternates from ion to ion. So r²SCAN+rVV10 could have missed a gap that needs such a distortion, or an order of the orbitals or charges.", "It is a half-metal, with its gap in the minority spin.", "Spin–orbit coupling takes the ground state's density of states at the Fermi level from 0.58 to 0.45 per eV per atom."]}}